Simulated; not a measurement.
{"formula": "Sc6Ni2Si", "space_group": "Immm", "property": "optical response and colour of a metal", "method": {"name": "r²SCAN", "program": "dft", "known_error": "In our tests on 21 metals, its reflectance near 633 nm missed the measured one by 4 percentage points in the median, but by 19 to 28 in copper, TiN and AuAl₂, and in an earlier test by 38 in VN."}, "notes": ["The spectrum is that of independent particles, without local fields or spin–orbit coupling. The free electrons' damping isn't calculated, but taken as 0.1 eV. The transitions between bands are smeared by 0.1 eV, and their lifetimes, which would smooth peaks and dips, are left out.", "A reflectance is a flat surface's at normal incidence, and the colour is that of its mirror reflection in daylight. They and ε are means over polarisations. The film is free-standing and has that mean ε, and the sunlight is AM1.5G. The sphere is far smaller than the wavelength, and a value for a range is a mean over photon energy.", "The lowest plasmon is taken as the first energy at which ε₁ rises through zero with an ε₂ under 2, or under 5 if that zero is sharp. The strongest peak of energy loss can lie far higher. Over 8 eV ε₁ often grazes zero, so the plasmon can be many eV wide, and another zero could have counted. Its energy hasn't been tested against measurement."], "structure": {"cell": {"a": 8.644, "b": 8.71, "c": 9.239}, "sites": [["Sc", "8l", 0, 0.3012, 0.233], ["Sc", "8m", 0.1991, 0, 0.1723], ["Sc", "8n", 0.2868, 0.3182, 0], ["Ni", "4g", 0, 0.1531, 0], ["Ni", "4i", 0, 0, 0.3705], ["Si", "2b", 0, 0.5, 0.5], ["Si", "2d", 0.5, 0, 0.5]], "relaxed_in": "r²SCAN", "starting_structure": "a calculated one from the Alexandria database"}, "values": {"unscreened_plasma_energy_of_free_electrons_eV": 1.5, "least_unscreened_plasma_energy_over_polarisations_eV": 1.4, "polarisation_of_plasmon_and_onset": "along a", "lowest_plasmon_eV": 14.19, "interband_onset_eV": null, "reflectance_percent": {"450 nm": 48, "550 nm": 52, "633 nm": 52, "650 nm": 53}, "permittivity_at_633_nm": {"ε1": -0.69, "ε2": 17}, "interband_ε2": {"0.5 eV": 74, "0.75 eV": 48, "1 eV": 36, "1.25 eV": 30, "1.5 eV": 24, "2 eV": 17, "3 eV": 12, "5 eV": 7.5}, "plasmonic_quality_−ε1/ε2_at_633_nm": 0.04, "colour_CIELAB": {"L*": 77, "a*": -1, "b*": 3, "C*": 4}, "sunlight_absorbed_by_an_opaque_piece_percent": 44, "daylight_through_a_10_nm_film_percent": 27, "width_of_hyperbolic_range_eV": 0.0, "absorption_of_a_small_sphere_in_water_um2_per_um3": {"400 to 700 nm": 17, "700 to 1350 nm": 5.5}, "mean_interband_ε2_from_800_to_2500_nm": 40}, "ground_state": {"method": "r²SCAN", "program": "dft", "energy_above_hull_meV_per_atom": 39, "magnetic_order": "none"}, "notes_on_the_results": {"notes": ["The free electrons' plasma energy is 1.50 eV (1.6 along a, 1.5 along b and 1.4 along c). The plasmon is given for light polarised along a, where the crystal conducts best. That polarisation's ε₁ first rises through zero at 0.99 eV, but with an ε₂ of 28 that is too damped to count as a plasmon. The lowest zero that is sharp, or has little loss, is the plasmon at 14.19 eV.", "For light polarised along a, the ε₂ of the transitions between bands is already over 1 at 0.3 eV, the lowest energy that is looked at, so no onset is given. A clear window, in which it stays under 1 just above the plasmon, is looked for only where the plasmon lies under 5 eV.", "At 633 nm, by axis, ε is 0.72 + 17i along a, 1.0 + 15i along b and −3.8 + 20i along c. Depending on the polarisation, it reflects 50% along a, 48% along b and 58% along c, a contrast of 10 points.", "The absorption of a small sphere of it in water has no strong, clear peak between 0.5 and 5 eV, but rises to 67 μm² per μm³ by 5 eV. The sphere's plasmon needs ε₁ near −3.5 and a small ε₂.", "From 0.61 eV to 2.39 eV, ε₁ is negative for one polarisation and positive for another, and that is the widest of several such stretches. But to count as hyperbolic it has to be larger in size than ε₂ in both, and no such range is 0.05 eV wide. Within that stretch it comes nearest at 1.73 eV, where ε is 4.3 + 20i along a, −1.2 + 18i along b and −5.0 + 25i along c."]}, "run_times": {"this_property": ["r²SCAN single point with independent-particle optics (18 atoms, 192 k-points, 48-point k-mesh for the optics, 288 bands, k·p interpolation between the k-points): 69 s on 16 vCPUs (AMD EPYC)."]}}